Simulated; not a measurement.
{"subject": "Diffusion of one Cr adatom on 4H-SiC(0001), with one H on each top Si atom", "series": ["Adatoms on 4H-SiC(0001), with one H on each top Si atom, in which the adatom changes"], "substrate": "The cell has C₄₈H₂₄Si₄₈ and one adatom, in 10.65 × 10.65 Å at 120°, and is 26.3 Å high. The slab was cut from the bulk crystal, with 4 bilayers and an H-capped back. The lowest bilayer and its H are held. Its lattice constants are r²SCAN+rVV10's. It ends on a hexagonally stacked bilayer, which is one of this polytype's two sorts of terrace. The clean slab was relaxed in each semilocal method, also from one random shake, which found nothing lower by over 0.02 eV.", "method": {"r²SCAN+rVV10": "Plane-wave PAW in the DFT code, with a cutoff of 510 eV (the middle of a smooth one), 2 × 2 k-points centred on Γ, Gaussian smearing of 0.01 eV extrapolated to zero, and a dipole correction. Spin is collinear, with a free moment. Each site and saddle is converged to 0.03 eV/Å on DFT's own forces, and each saddle's DFT curvature along its path is negative or nearly zero, unless a doubt says otherwise. Forces had an SCF tolerance of 1e-6 eV an atom, which is looser than the default. Each energy had the default, and the program's search for lower electronic states.", "rev-vdW-DF2": "Converged in the same way in the same cell, with a cutoff of 510 eV. Its points began at r²SCAN+rVV10's, and it had no search of its own for other sites or paths.", "PBEsol": "Converged in the same way in the same cell, with a cutoff of 510 eV. r²SCAN+rVV10's points didn't give its barriers, so it had a search of its own, from those paths.", "HSE06+D3(BJ)": "Single points on r²SCAN+rVV10's structures, at 510 eV, with the search for lower electronic states. D3 has its published weights, under which its coefficients can jump along a path, so the barriers are HSE06's without it. Only each route's highest saddle was repeated.", "search": "The learned potential PET-OMat-S v1.0.0, corrected to this case's 53 r²SCAN+rVV10 points, proposed the structures. From 6 unlike places it found 3 sites and traced 2 paths between sites. Exchange with the surface's atoms isn't covered. Every energy here is DFT's, but which sites a saddle joins, and the stability of each point in other directions, rest on that corrected potential. Two uncorrected potentials also relaxed starts on and between the surface's caps. DFT tried 3 proposals of theirs, which gave no site under the lowest until then. Routes that stop at a minimum beneath the surface weren't sought.", "left_out": "The energies have no zero-point or thermal part, and no spin–orbit coupling. The cell is neutral, and the surface has no defects but those named."}, "known_errors": ["Against 87 measured barriers on flat faces, mostly of metals, r²SCAN+rVV10's median error is 26% (0.08 eV), more often too high than too low, which misses our mark of 20%. Between cases that share an adatom or a substrate and differ by over 0.1 eV, it has the right order in 169 of 186 pairs, with a mean error of 47% of the mean difference. The measurements have errors too, and those of different laboratories sometimes differ severalfold. Only 9 of them aren't on metals (Ge(001), Si(001), TiO2(110), graphene), and there the median error is 31% (0.09 eV), or 26% in PBEsol.", "Against 26 measured adsorption energies of metal atoms, nearly all on metals, r²SCAN+rVV10's median error is 26% (0.53 eV; always guessing the measured median gives 15%), and it binds too strongly in 21. That misses our mark of 10%.", "A harder search from other starts, begun on another potential, was made for 19 random cases of this sort (4 slower ones, on the less symmetric faces above all, had not ended, and may do worse). It changed 1 of 18 barriers by over 0.03 eV (+0.12 eV), and 3 more had a value in only one of the searches. Rearranged structures are only met by chance, and it met one over 0.1 eV below the usual search's lowest in 4 of those cases. In one its lowest site was 0.1 eV (3%) lower.", "Thicker or wider slabs of this sort weren't tried with an adatom."], "meanings": "An adsorption energy is from the clean slab and the free atom, and is negative where the atom binds. A barrier for hopping is the highest saddle on the lowest route that was found from the adatom's lowest site to a copy of it, less that site's energy. A structure counts as rearranged, and not as a site, if an atom of the slab has left its place, or if the adatom lies over 2 Å below where it would touch the slab from above (by covalent radii). Hydrogen isn't counted in that height, and at a site the hydrogens may have turned, and one may have left its atom, by up to 4.2 Å.", "doubts": ["Some of these results are doubtful; see the notes after them."], "energies_eV": {"barrier for hopping, in the easiest direction": {"r²SCAN+rVV10": 0.032, "rev-vdW-DF2": 0.03, "PBEsol": 0.112}, "adsorption energy at the search's lowest site, which is only metastable": {"r²SCAN+rVV10": -0.383, "rev-vdW-DF2": -0.379, "PBEsol": -0.545, "HSE06+D3(BJ)": -0.577}, "adsorption energy in a structure with a surface bond to H opened": {"r²SCAN+rVV10": -0.5, "rev-vdW-DF2": -0.687, "PBEsol": -0.979}}, "not_found": ["HSE06 has no barrier for hopping in the easiest direction, as it puts the saddle's structure 0.002 eV below the site's."], "agreement_between_methods": ["The barrier for hopping spans 0.082 eV among these 3 methods, or 141% of their mean size.", "The adsorption energy spans 0.198 eV among these 4 methods, or 42% of their mean size.", "The adsorption energy in a structure with a surface bond to H opened spans 0.479 eV among these 3 methods, or 66% of their mean size.", "They agree on the sign of each energy that more than one of them gives."], "rates_per_second": {"about": "At 25, 100, 250 and 400 °C, for crossing one copy of that saddle from the site that its barrier counts from, by transition-state theory with no tunnelling or recrossing. Every method takes r²SCAN+rVV10's prefactors, which treat the adatom alone, on a held slab, as a quantum harmonic oscillator. The prefactors haven't been checked against measurements, and an error of 0.1 eV in a barrier changes a rate 49-fold at 25 °C and 5.6-fold at 400 °C.", "hopping, in the easiest direction": {"prefactor": "1.3e12, 1.3e12, 1.3e12, 1.3e12 (from vibrations of 1.5, 1.5 and 2.0 THz at the site, and 1.8 and 2.0 THz across the saddle)", "note": "The barrier is under 3 kT from 25 °C in r²SCAN+rVV10 and rev-vdW-DF2, and from 250 °C in PBEsol. The motion is then no longer by separate hops, and the rate is only a scale.", "r²SCAN+rVV10": "3.7e11, 4.7e11, 6.2e11, 7.3e11", "rev-vdW-DF2": "4.0e11, 5.0e11, 6.5e11, 7.6e11", "PBEsol": "1.6e10, 3.9e10, 1.1e11, 1.8e11", "fastest_over_slowest": "24, 13, 6.2, 4.1"}}, "routes_in_r²SCAN+rVV10": {"barrier for hopping, in the easiest direction": "Routes of this height span the whole plane. On the corrected potential one of them has 4 moves, of 0.9, 0.9, 0.9 and 0.9 Å, and advances by (2.7, 1.5) Å."}, "sites_and_saddles_in_r²SCAN+rVV10": {"lowest site": {"nearest_neighbours_A": "2 H at 2.20, 1 H at 2.21, 3 Si at 3.35", "height_over_the_clean_slab's_outermost_atom_A": 1.34, "most_displaced_atom_of_the_slab": "H, by 0.02 Å", "adatom's_Bader_charge_e": 0.22, "adatom's_Hirshfeld_moment_muB": 5.4, "cell's_moment_muB": 6.0, "highest_filled_and_lowest_empty_level_at_the_sampled_k_points_from_the_vacuum_eV": {"r²SCAN+rVV10": [-4.14, -3.73], "HSE06+D3(BJ)": [-4.02, -3.56]}, "atoms_around_the_adatom_A": "Cr 0.00 0.00 0.00; H 1.76 0.00 -1.33; H -0.88 1.52 -1.33; H -0.88 -1.53 -1.33; Si -0.89 1.53 -2.84; Si 1.77 0.00 -2.84; Si -0.89 -1.54 -2.84; H 1.77 3.06 -1.34; H -3.54 0.00 -1.34; H 1.77 -3.07 -1.34; C 0.89 1.53 -3.45; C -1.78 0.00 -3.45; C 0.89 -1.54 -3.45"}, "saddle of the hop": {"energy_over_the_lowest_site_eV": 0.032, "nearest_neighbours_A": "2 H at 2.15, 1 H at 2.91, 1 H at 3.19, 2 Si at 3.39", "height_over_the_clean_slab's_outermost_atom_A": 1.51, "most_displaced_atom_of_the_slab": "H, by 0.02 Å", "adatom's_Bader_charge_e": 0.19, "adatom's_Hirshfeld_moment_muB": 5.48, "cell's_moment_muB": 6.0, "highest_filled_and_lowest_empty_level_at_the_sampled_k_points_from_the_vacuum_eV": {"r²SCAN+rVV10": [-4.17, -3.69], "HSE06+D3(BJ)": [-4.1, -3.54]}, "adatom's_rough_share_of_the_motion_along_the_path": 0.99, "atoms_around_the_adatom_A": "Cr 0.00 0.00 0.00; H -1.24 0.90 -1.50; H 1.41 -0.63 -1.50; H -1.24 -2.16 -1.50; H 1.41 2.43 -1.51; Si -1.25 0.90 -3.02; Si 1.42 -0.64 -3.02; C 0.53 0.90 -3.62; Si -1.25 -2.17 -3.00; Si 1.42 2.44 -3.00"}, "other site 1": {"energy_over_the_lowest_site_eV": 0.016, "nearest_neighbours_A": "2 H at 2.21, 1 H at 2.22, 3 Si at 3.37", "height_over_the_clean_slab's_outermost_atom_A": 1.36, "most_displaced_atom_of_the_slab": "H, by 0.02 Å", "adatom's_Bader_charge_e": 0.21, "adatom's_Hirshfeld_moment_muB": 5.42, "cell's_moment_muB": 6.0, "highest_filled_and_lowest_empty_level_at_the_sampled_k_points_from_the_vacuum_eV": {"r²SCAN+rVV10": [-4.15, -3.77]}, "atoms_around_the_adatom_A": "Cr 0.00 0.00 0.00; H 0.88 -1.52 -1.35; H -1.76 0.00 -1.35; H 0.88 1.52 -1.35; Si -1.78 0.00 -2.86; Si 0.89 -1.54 -2.86; Si 0.89 1.54 -2.86; C 0.00 0.00 -3.47; H -1.77 -3.07 -1.36; H 3.55 0.00 -1.36; H -1.77 3.08 -1.36"}, "structure with a surface bond to H opened": {"found": "Apart from the search, by a relaxation that began with the atom inside such a bond. Here one Si–H bond has gone from 1.49 to 3.30 Å, with that H 1.64 Å from the adatom. Any other method relaxed this structure. The adatom then moved by 0.6 Å in PBEsol, so the methods' structures may differ.", "nearest_neighbours_A": "1 H at 1.64, 1 H at 2.14, 1 H at 2.15, 1 Si at 2.45", "height_over_the_clean_slab's_outermost_atom_A": 0.72, "most_displaced_atom_of_the_slab": "H, by 1.88 Å, with its neighbours 1 Cr at 1.64 Å", "adatom's_Hirshfeld_moment_muB": 3.91, "atoms_around_the_adatom_A": "Cr 0.00 0.00 0.00; H 0.62 0.98 1.16; H -1.95 -0.49 -0.73; H 0.56 -1.95 -0.73; Si 0.61 1.04 -2.13; C -0.28 -0.50 -2.88; Si -2.03 -0.49 -2.26; Si 0.61 -2.02 -2.26; H -2.05 2.58 -0.71; H 3.28 -0.49 -0.71; C -0.27 2.59 -2.82; C 2.39 1.05 -2.82; Si -2.03 2.59 -2.20; Si 3.28 -0.48 -2.20; H -2.04 -3.55 -0.72; C -2.93 1.05 -2.82"}}, "in_the_other_searches": {"PBEsol": {"lowest site": {"nearest_neighbours_A": "3 H at 1.89, 1 C at 2.55, 3 Si at 2.71", "size_of_the_adatom's_moment_muB": 4.55}, "saddle of the easiest hop": {"nearest_neighbours_A": "2 H at 1.99, 1 H at 2.87, 1 H at 2.90, 1 Si at 3.14, 1 Si at 3.15", "size_of_the_adatom's_moment_muB": 5.26}}}, "clean_surface": {"band_edges_on_a_Γ_centred_3x3_mesh_from_the_vacuum_eV": {"r²SCAN+rVV10": [-6.13, -3.29], "HSE06+D3(BJ)": [-6.49, -3.07]}, "the_same_at_the_k_points_of_the_adatom's_runs,_which_can_miss_the_edges": {"r²SCAN+rVV10": [-6.13, -3.29], "HSE06+D3(BJ)": [-6.49, -3.07]}}, "free_atom": {"moment_muB": {"r²SCAN+rVV10": 6.0, "rev-vdW-DF2": 6.0, "PBEsol": 6.0, "HSE06+D3(BJ)": 6.0}}, "notes_on_the_results": {"doubts": ["The search's lowest site opens no bond of the surface's caps. A separate start, with the atom inside one of the surface's bonds to H, ended with one Si–H bond open, 0.12 eV lower in r²SCAN+rVV10. So any barriers are those of a metastable adatom, and the barrier to that reaction wasn't calculated.", "The search in r²SCAN+rVV10 ended with a site or path that DFT hadn't converged and that might change a barrier."]}, "run_times": ["r²SCAN+rVV10 relaxation of a clean slab (120 atoms): 69 s on 16 vCPUs (AMD EPYC).", "search for sites and paths on the learned potential PET-OMat-S v1.0.0 (121 atoms): 112 s on 16 vCPUs (AMD EPYC).", "r²SCAN+rVV10 single points that steer the search in the DFT code, 10 runs (121 atoms): 12 to 28 s each on one H100.", "search for sites and paths on the learned potential PET-OMat-S v1.0.0, corrected to the DFT points so far, 8 runs (121 atoms): 91 to 278 s each on 16 vCPUs (AMD EPYC).", "r²SCAN+rVV10 points that settle a minimum, and its search for lower states, in the DFT code, 6 runs (121 atoms): 47 to 58 s each on one H100.", "r²SCAN+rVV10 points that settle a saddle, and its search for lower states, in the DFT code, 3 runs (121 atoms): 82 to 176 s each on one H100.", "search for sites between the caps, on the learned potential PET-OMat-S v1.0.0 (121 atoms): 45 s on 16 vCPUs (Intel Xeon).", "search for sites between the caps, on the learned potential PET-MAD-S v1.6.0 (121 atoms): 58 s on 16 vCPUs (AMD EPYC).", "r²SCAN+rVV10 single point of a clean slab, with the search for lower states, in the DFT code (120 atoms): 82 s on 16 vCPUs (AMD EPYC).", "r²SCAN+rVV10 states of a free atom in the DFT code (1 atoms): 31 s on 8 vCPUs (AMD EPYC).", "r²SCAN+rVV10 single point of a clean slab, for its band edges, in the DFT code (120 atoms): 12 s on one H200.", "rev-vdW-DF2 relaxation of a clean slab, 2 runs (120 atoms): 32 to 186 s each on 16 vCPUs (Intel Xeon, Intel Xeon 6975P-C).", "rev-vdW-DF2 points that settle a minimum, and its search for lower states, in the DFT code, 5 runs (121 atoms): 24 to 113 s each on one H100.", "PBEsol relaxation of a clean slab, 2 runs (120 atoms): 14 to 62 s each on 16 vCPUs (AMD EPYC, Intel Xeon 6975P-C).", "PBEsol points that settle a minimum, and its search for lower states, in the DFT code, 4 runs (121 atoms): 39 to 54 s each on one H100.", "r²SCAN+rVV10 single points for the adatom's vibrations in the DFT code, 2 runs (121 atoms): 30 to 33 s each on one H100.", "rev-vdW-DF2 single point of a clean slab, with the search for lower states, in the DFT code (120 atoms): 129 s on 16 vCPUs (Intel Xeon).", "rev-vdW-DF2 states of a free atom in the DFT code (1 atoms): 26 s on 8 vCPUs (AMD EPYC).", "rev-vdW-DF2 points that settle a saddle, and its search for lower states, in the DFT code (121 atoms): 59 s on one H100.", "PBEsol single point of a clean slab, with the search for lower states, in the DFT code (120 atoms): 102 s on 16 vCPUs (Intel Xeon).", "PBEsol states of a free atom in the DFT code (1 atoms): 13 s on 8 vCPUs (AMD EPYC).", "PBEsol points that settle a saddle, and its search for lower states, in the DFT code (121 atoms): 65 s on one H100.", "PBEsol single points that steer the search in the DFT code, 2 runs (121 atoms): 10 to 29 s each on one H100.", "HSE06+D3(BJ) single point of a clean slab, with the search for lower states, in the DFT code (120 atoms): 382 s on 32 vCPUs (AMD EPYC).", "HSE06+D3(BJ) states of a free atom in the DFT code (1 atoms): 27 s on 8 vCPUs (AMD EPYC).", "HSE06+D3(BJ) single point of a clean slab, for its band edges, in the DFT code (120 atoms): 96 s on 32 vCPUs (AMD EPYC 9755).", "HSE06+D3(BJ) single points, with the search for lower states, in the DFT code (121 atoms): 79 s on one H100."]}